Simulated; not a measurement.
{"formula": "NaEuTlSn", "space_group": "F-43m", "property": "magnetic ground state among collinear orders", "method": {"name": "r²SCAN", "program": "dft", "known_error": "On compounds whose moments are Eu's in our tests, it told rightly whether a magnet has a net moment or is an antiferromagnet in 40 of 65, gave a net moment to 25 of the 51 antiferromagnets, and gave moments to all 6 that have no magnetic order. Its competing phases and elements may have used any of our builds. Put on one zero, their energies agreed within 0.13 meV per atom in nine of ten, but about one magnetic run in fifty ended in another state."}, "notes": ["The moments are spins alone, and a site's is that within a sphere whose radius is about 0.4 of its atom's shortest bond.", "The values with spin–orbit coupling rest on a further run, with no atom moved and the spins started along c. All the others leave it out.", "r²SCAN puts Eu's filled 4f levels too high, which narrows the gap of a compound of divalent Eu or closes it, and its volume can be 5% too small.", "r²SCAN can choose the wrong magnetic order in a metal."], "caution": "Some of these results are doubtful; see the notes after them.", "values": {"magnetic_order": "antiferromagnetic", "kind_of_order_is_decided_in_this_method": false, "net_moment_μB_per_formula_unit": 0.0, "site_moments_μB": {"Eu": [6.89, -6.89]}, "with_spin_orbit": {"sizes_of_spin_moments_μB": {"Eu": 6.84}}, "without_it_on_the_same_k_points": {"sizes_of_spin_moments_μB": {"Eu": 6.89}}, "list_of_orders": [{"order": "the ground state's order (spins opposed in 2/3 of the Eu–Eu pairs at 5.45 Å)", "energy_meV_per_magnetic_atom": -1.2}, {"order": "parallel spins", "energy_meV_per_magnetic_atom": 0}, {"order": "spins opposed in half of the Eu–Eu pairs at 5.45 Å", "energy_meV_per_magnetic_atom": 2.1}]}, "structure": {"cell": {"a": 7.706}, "sites": [["Na", "4a", 0, 0, 0], ["Eu", "4b", 0.5, 0.5, 0.5], ["Tl", "4c", 0.25, 0.25, 0.25], ["Sn", "4d", 0.75, 0.75, 0.75]], "relaxed_in": "r²SCAN", "starting_structure": "a calculated one from the Alexandria database"}, "ground_state": {"method": "r²SCAN", "program": "dft", "energy_above_hull_meV_per_atom": 24}, "notes_on_the_results": {"notes": ["By their coarse meshes of k-points, the list's energies can be several meV off.", "The magnetic order is undecided, since the lowest states are too close to rank with confidence. One of them has a net moment of 7.0 μB per formula unit, and the values are for another. Spins are opposed in 2/3 of the Eu–Eu pairs at 5.45 Å and in none at 7.71 Å. The spins form alternating (100) layers, 3.9 Å apart.", "This is the lowest state found from three collinear starts. The list's distances and energies, per Eu, are from rougher runs with fewer k-points, on the structure relaxed from parallel spins. With the full k-points, and relaxed only where that promised a gain, this state lies 0.5 meV per Eu below parallel spins. Relaxing this order promised next to no gain, so its structure is the one to which the parallel start relaxed.", "Spin–orbit coupling takes the ground state's density of states at the Fermi level from 0.12 to 0.20 per eV per atom."]}}